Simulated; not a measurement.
{"formula": "Y2ScGa", "space_group": "P4/mmm", "property": "plasma frequency and Fermi velocity", "method": {"name": "r²SCAN", "program": "The DFT code and BoltzTraP2 26.3.1", "known_error": "In our tests on 28 metals, its plasma frequencies missed the measured ones by 13% in the median and were mostly too high, most of all in the magnets Fe and FeSn, at 1.7 and 2.6 times the measured."}, "notes": ["BoltzTraP2 interpolated the bands from 112 irreducible k-points. The sums over the Fermi surface are at 300 K, without spin–orbit coupling. The plasma frequency is Drude's, unscreened. All electrons are taken to have one mean free path λ, which isn't calculated. Correlations that make electrons heavier are left out.", "These are the figures of the magnetic order that is given, and can change much with that order.", "The remaining notes are on the crystal's structure and ground state.", "r²SCAN can give a metal moments that are too large, or that the real one lacks, and can choose the wrong order."], "structure": {"cell": {"a": 3.551, "c": 8.355}, "sites": [["Y", "2g", 0, 0, 0.2843], ["Sc", "1c", 0.5, 0.5, 0], ["Ga", "1d", 0.5, 0.5, 0.5]], "relaxed_in": "r²SCAN", "starting_structure": "a calculated one from the Alexandria database"}, "values": {"plasma_frequency_eV": 2.6, "rms_fermi_velocity_1e5_m_per_s": 3.47, "resistivity_times_mean_free_path_1e-16_ohm_m2": 28.2, "lowest_plasma_frequency_eV": 1.55, "highest_plasma_frequency_eV": 2.99, "resistivity_times_mean_free_path_along_best_axis_1e-16_ohm_m2": 22.0, "resistivity_times_mean_free_path_along_worst_axis_1e-16_ohm_m2": 64.4}, "ground_state": {"method": "r²SCAN", "program": "dft", "energy_above_hull_meV_per_atom": 122, "magnetic_order": "antiferromagnetic"}, "notes_on_the_results": {"notes": ["The plasma frequency is 2.99 eV in the ab plane and 1.55 along c, with a root mean square of 2.60. On their own k-mesh, these sums have 0.57 states per eV and atom at the Fermi level.", "The resistivity times λ is 22.0 × 10⁻¹⁶ Ω m² in the ab plane and 64.4 along c, with a harmonic mean of 28.2."]}, "run_times": {"this_property": ["r²SCAN single point with band energies, 3 runs (8 atoms, 1,014 k-points, spin-polarised): from 23 s (bands at 45 k-points) to 39 s (bands at 320 k-points) on 16 vCPUs (Intel Xeon), summing to 94 s.", "BoltzTraP2, band interpolation and Boltzmann transport, 2 runs (8 atoms, 12 bands): 3 s (45 irreducible k-points) and 3 s (112 irreducible k-points) on 4 vCPUs (AMD EPYC).", "Together these used 25 vCPU-minutes."]}}